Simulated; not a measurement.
{"formula": "KMg2Cl5", "space_group": "Cmcm", "property": "spin–orbit splittings at the band edges", "method": {"name": "r²SCAN with spin–orbit coupling", "program": "dft", "known_error": "In our tests on 11 semiconductors with no atom heavier than tellurium, r²SCAN's split-off energies were typically 5% under the measured ones (in Carrier and Wei, arXiv:cond-mat/0403409), while its gaps are usually too narrow, and its spin splittings have had only one test against measurement (Sakano et al., arXiv:1205.3005)."}, "notes": ["The bands, and so the gap, were made self-consistent with spin–orbit coupling, with no atom moved.", "The crystal has an inversion, which with time reversal keeps every level twofold, so no band's spins are split.", "Coordinates of k are in the reciprocal axes of the conventional cell.", "The remaining notes are on the crystal's structure and ground state.", "The gap of a halide in r²SCAN is typically 25 to 35% too narrow, by our tests."], "structure": {"cell": {"a": 5.16, "b": 11.72, "c": 12.606}, "sites": [["K", "4c", 0, 0.0158, 0.25], ["Mg", "8f", 0, 0.3545, 0.0569], ["Cl", "4c", 0, 0.2885, 0.25], ["Cl", "8f", 0, 0.1646, 0.5376], ["Cl", "8f", 0, 0.4488, 0.6186]], "relaxed_in": "r²SCAN", "starting_structure": "a calculated one from the Alexandria database"}, "values": {"r²SCAN_gap_without_the_coupling_eV": 5.51, "r²SCAN_gap_with_the_coupling_eV": 5.5, "valence_top_at": "zone-boundary point k = (0, 1, 0)", "conduction_bottom_at": "Γ", "valence_spin_splitting_meV": 0, "valence_spin_splitting_coefficient_α_eV_Å": 0, "conduction_spin_splitting_meV": 0, "conduction_spin_splitting_coefficient_α_eV_Å": 0}, "ground_state": {"method": "r²SCAN", "program": "dft", "energy_above_hull_meV_per_atom": 42, "magnetic_order": "none"}, "notes_on_the_results": {"notes": ["Without the coupling, neither edge is a threefold level that lies clear of the other bands, so no split-off energy is given."]}, "run_times": {"this_property": ["r²SCAN+SOC single point with band energies (16 atoms, 24 k-points, with a search for the band edges over many further k-points): 17 s on 16 vCPUs (Intel Xeon)."]}}